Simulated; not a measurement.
{"material": "amorphous TiO₂ on SiGe₃", "family": "amorphous insulators on silicon, germanium and other cubic channels", "design": {"channel": "SiGe3", "host": "Ti", "guest": null, "share": 0.3, "nitrogen": 0}, "what": "band alignment of amorphous TiO₂ and SiGe₃(001), as the mean of 10 stacks", "method": "A stack is periodic, with two abrupt interfaces on SiGe₃(001), and has no native oxide, interlayer or hydrogen. No fixed charge is added. The insulator has just enough extra anions to take the electrons of the faces' cut bonds. The channel is an unstrained, ordered cell of eight atoms, and not a random alloy. The insulator was melted and quenched between the faces by the learned potential PET-MAD, with every mass set to 25 u, under restraints that keep the channel whole, its back bonds free of anions, the anions apart and the film unpolarised. Then r²SCAN relaxed it for up to about eight steps at one k-point, with the channel's inner planes held, and lined up the two sides by the potentials at their atoms. The insulator's edges are medians over 6 cells of the glass alone, which PET-MAD quenched and r²SCAN relaxed. They are from PBE0 with 1/ε∞ of exact exchange, in one snapshot of PET-MAD's zero-point and 300 K vibrations. The channel's edges are HSE06's at r²SCAN's lattice, with the valence edge raised as spin–orbit coupling raises r²SCAN's. The code is our DFT code, but for the channel's lattice and spin–orbit shift and the glass's ε∞, which are VASP's. VASP is version 6.6.1, in our patched build r9 for the channel, and our patched build r10 for the permittivity. Stacks and cells of the glass are tested by their structures, with limits of our own, and those that fail are left out of the means. A stack fails if no chain of bonds leads through its insulator, if it holds a molecule of N₂, or if it partly crystallised. A cell of the glass fails for either of the last two reasons, and also counts as partly crystallised if neighbouring cations' bond-order vectors q₆ overlap by over 0.5 on average. One with a bond between two anions is also run in r²SCAN on 2×2×2 k-points, and fails unless it has a gap of at least 0.5 eV there. Any that fail several tests are counted under only one. The method's own check against measurements was made without these tests. In 4 of the 6 cells of the glass that count, the conduction edge passes over a different number of empty levels in the snapshot than at rest, so its shift with the vibrations is partly a change of level. PET-MAD gives forces in two ways, as the gradient of its energy and by a quicker direct prediction, which needn't agree with it. The glass alone was quenched with the gradient. The stacks, and the glasses in the method's own check against measurements, were quenched with the direct forces. On average, the middles of the stacks' films are 100% as dense as the glass. The optical permittivity is from r²SCAN in VASP.", "check_against_measurements": {"summary": "This method failed its check, against internal photoemission from one group on 12 channels and photoemission from seven groups on silicon. Between channels, a change in the insulator's conduction edge over the channel's valence edge was 0.68 eV off (root mean square), where 0.5 was allowed and predicting no change gives 0.70. A change of insulator was 0.69 eV off for electrons, against 0.64, and 0.87 for holes, against 0.92. Without silica, both were about twice as far off as predicting no change. Against internal photoemission, the conduction edges of insulators other than silica lay 0.5 eV too low on silicon, on average, and 0.5 eV too high on germanium. Barriers for holes were 0.7 eV too high on average, and Al₂O₃'s and HfO₂'s on silicon 0.9 to 2.3 eV too high. Nine of the alloy channels weren't compared, SiGe among them. The channel's gap, which the barrier for electrons subtracts, is unchecked, as are the density, the permittivity and the bonds.", "properties": {}}, "caveats": ["The potential feels no long-range field, and it sets where the ions near the interface end up, and so the interface's dipole. Melting eight pairs again in r²SCAN moved their mean barriers by up to 0.7 eV, and the standard errors leave that out.", "A stack has a gap if r²SCAN gives it over 0.3 eV at its one k-point. The others are averaged in, and the mean is unsound if they are the majority.", "By our own rule, a cell is partly crystallised if its cations' strongest Bragg peak is over half a perfect crystal's. Glassy ones have 0.15 to 0.4 of it, and some lie between.", "The hybrid's gaps of these glasses can miss those of real films by about 2 eV either way. Silica's is 9.9 eV against a measured 8.9 (Afanas'ev and Stesmans, 2000)."], "percent_of_stacks_with_a_gap": 100.0, "channel_gap_ev": 0.817, "values": {"electron_barrier_ev": 0.755, "hole_barrier_ev": 3.244, "insulator_gap_ev": 4.816, "density_g_cm3": 3.211, "optical_permittivity": 4.547}, "standard_errors_of_sampling": {"electron_barrier_ev": 0.078, "hole_barrier_ev": 0.091, "insulator_gap_ev": 0.05, "density_g_cm3": 0.07, "optical_permittivity": 0.113}, "standard_deviation_between_stacks_ev": 0.232, "with_the_glass_edges_from": {"r2scan": {"electron_barrier_ev": 0.01, "hole_barrier_ev": 2.491}, "hse06": {"electron_barrier_ev": 0.553, "hole_barrier_ev": 3.13}, "dielectric_dependent_pbe0_at_rest": {"electron_barrier_ev": 0.806, "hole_barrier_ev": 3.364}}, "tests_of_the_structures": {"stacks": {"calculated": 10, "passed": 10}, "cells_of_the_glass": {"calculated": 6, "passed": 6}}, "definitions": "The barrier for holes is the channel's valence edge less the insulator's, and that for electrons is the insulator's conduction edge less the channel's. By our own rule, the glass's valence edge passes over one filled level for every 20 anions, which in oxides usually puts it 0.2 to 0.7 eV under the highest, and with nitrogen can put it further. Its conduction edge passes over up to as many empty levels that are spread over fewer than ten atoms.", "run_times": ["r²SCAN and HSE06 on the channel's crystal in our DFT code (8 atoms): 227 s on 16 vCPUs (AMD EPYC).", "melt and quench of the insulator on the channel with PET-MAD, 10 runs (227 atoms): 776 to 1,218 s each on 16 vCPUs (AMD EPYC, Intel Xeon).", "r²SCAN relaxation of the stack in our DFT code, 10 runs (227 atoms): 209 to 519 s each on 16 vCPUs (AMD EPYC, Intel Xeon).", "melt, quench and vibrations of the glass with PET-MAD, on its energy's gradient, 6 runs (105 atoms): 2,261 to 3,244 s each on 4 vCPUs (Intel Xeon).", "r²SCAN relaxation of the glass in our DFT code, 6 runs (105 atoms): 160 to 539 s each on 16 vCPUs (AMD EPYC).", "levels of the glass in our DFT code, once with HSE06 and twice with dielectric-dependent PBE0, 6 runs (105 atoms): 272 to 1,364 s each on 16 vCPUs (AMD EPYC, Intel Xeon)."]}